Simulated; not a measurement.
{"formula": "CsRa2Ni2F9", "space_group": "R3m", "property": "effective masses", "method": {"name": "r²SCAN+U without spin–orbit coupling or phonons, as the bare bands' conductivity masses, averaged over each edge's carriers at 300 K", "program": "The DFT code and BoltzTraP2 26.3.1"}, "notes": ["A carrier's mass is the harmonic mean over directions.", "The distance to the next band is the least at one k-point, among the states within 0.1 eV of the edge.", "A density-of-states mass is that of one band with both spins which would hold as many carriers.", "Spin–orbit coupling on its heavy atoms can change the masses markedly.", "The moments are held in their order, which a real crystal may have lost at 300 K. Another order, even of nearly the same energy, can halve or double a heavy mass.", "Values are capped at 50 mₑ. A heavier mass is only rough, and the interpolation's noise can make it far too light.", "These masses can depend strongly on the U, and with the same U two codes differed by a quarter in one of our tests. Real carriers in such a crystal may hop as small polarons, which are left out.", "Coordinates of k are in the reciprocal axes of the conventional cell.", "The remaining notes are on the crystal's structure and ground state.", "Nearly all the compounds of Ra from which the hull is built are copies of like elements' compounds, so a missing competing phase is likelier than usual.", "In our tests on five chlorides and bromides, the gap in r²SCAN with a U was up to 1.5 eV too narrow. We have tested no fluoride, whose gap may be several eV too narrow.", "r²SCAN+U can choose the wrong magnetic order, or give one to a crystal that really has none."], "caution": "Some of these results are doubtful; see the notes after them.", "values": {"electron_mass_mₑ": 13, "electron_masses_by_direction_mₑ": {"in the ab plane": 8.6, "along c": "over 50"}, "electron_density_of_states_mass_mₑ": 14, "effective_density_of_conduction_states_at_300_K_per_cm3": 1.4e+21, "conduction_bottom_at": "zone-boundary point k = (0.5, 0, 0.5)", "distance_to_the_next_conduction_band_of_its_spin_eV": 0.05, "distance_to_the_conduction_bottom_of_the_other_spin_eV": 0.02, "hole_mass_mₑ": 49, "hole_masses_by_direction_mₑ": {"in the ab plane": 39, "along c": "over 50"}, "hole_density_of_states_mass_mₑ": 19, "effective_density_of_valence_states_at_300_K_per_cm3": 2.1e+21, "valence_top_at": "zone-boundary point k = (0, 0, 1.5)", "distance_to_the_next_valence_band_of_its_spin_eV": 0.0, "distance_to_the_valence_top_of_the_other_spin_eV": 0.07}, "structure": {"cell": {"a": 5.913, "c": 21.69}, "sites": [["Cs", "3a", 0, 0, 0], ["Ra", "3a", 0, 0, 0.2151], ["Ra", "3a", 0, 0, 0.4209], ["Ni", "3a", 0, 0, 0.6047], ["Ni", "3a", 0, 0, 0.8264], ["F", "9b", 0.1611, 0.8389, 0.5448], ["F", "9b", 0.167, 0.833, 0.317], ["F", "9b", 0.1639, 0.8361, 0.7796]], "relaxed_in": "r²SCAN+U (U = 2.4 eV on Ni)", "starting_structure": "a guess, made by putting other elements into another crystal's structure, with its cell estimated from like compounds, by learned potentials and a fit to DFT's volumes"}, "ground_state": {"method": "r²SCAN+U", "program": "dft", "energy_above_hull_meV_per_atom": 5, "magnetic_order": "ferrimagnetic"}, "notes_on_the_results": {"notes": ["Electrons, whose edge lies at the zone-boundary point k = (0.5, 0, 0.5): 8.63 mₑ in the ab plane and 160 along c, with a harmonic mean of 12.6. Their density-of-states mass, that of one band with both spins which would hold as many carriers as all their valleys do, is 14.3 mₑ. At the edge's own wavevector, the next band of its spin lies 0.19 eV higher. Among the states within 0.1 eV of the edge, that vertical distance falls to about 0.05 eV. The other spin's edge lies about 0.02 eV higher.", "Holes, whose edge lies at the zone-boundary point k = (0, 0, 1.5): 39.3 mₑ in the ab plane and 95 along c, with a harmonic mean of 48.8. Their density-of-states mass, that of one band with both spins which would hold as many carriers as all their valleys do, is 19.0 mₑ. Two bands of one spin meet at the edge, to within 5 meV. The other spin's edge lies about 0.07 eV lower.", "HSE06 puts the valence top at zone-boundary point k = (0.5, 0, 0.5), so the holes' masses may differ from these.", "The remaining notes are on the crystal's structure and ground state.", "Its opposed Ni moments are equal, as in an antiferromagnet, and it counts as ferrimagnetic only because no symmetry relates their sites."], "on_the_method": {"known_error": "We have no test on magnets or on bands as narrow as its electrons' and holes', whose masses depend strongly on the functional and the U, and whose real carriers often hop as small polarons."}}, "run_times": {"this_property": ["r²SCAN+U single point with band energies, 4 runs (14 atoms, 196 k-points, spin-polarised): from 19 s (bands at 32 k-points) to 2.7 min (bands at 320 k-points) on 16 vCPUs, summing to 5.5 min.", "BoltzTraP2, band interpolation and Boltzmann transport (14 atoms, 14 bands, 133 irreducible k-points): 5 s on 4 vCPUs (AMD EPYC).", "Together these used 89 vCPU-minutes."]}}